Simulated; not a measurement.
{"film": "HfN", "face": "HfN(100)", "precursor": "Hf(CH3O)(MeCp)2(CH3)", "co_reactants": ["NH3", "H2"], "abbreviations": {"MeCpH": "1-methylcyclopentadiene, C6H8", "MeCp": "methylcyclopentadienyl, C6H7"}, "about": "A calculated cycle of thermal atomic layer deposition (ALD), in growth on one face of the film itself, so it says nothing of nucleation on another material. Its values are calculated, and use a measurement only where they say so. The precursor and the process may never have been tried, and volatility wasn't calculated. * marks an adsorbed species, (g) a gas and (s) a solid. Formulas show which atoms are joined, and no multiple bonds.", "caveat": "In rev-vdW-DF2's tests of this slab with Cl, CO and an adatom, a finer k-mesh than the energies' moved an energy of adsorption by up to 0.02 eV (1.1%), a wider cell (where the site was the same) by 0.01 eV (0.6%), and more held layers by 0.07 eV (3.0%), where the percentages are of those energies' mean size. Its low work function can bring the program's warning of density in the vacuum, but 7.5 Å more vacuum moved the energies of NH₃, NH₂ and Br by at most 0.001 eV (0.1% of their binding). Vibrations are taken on a rigid slab, so by the reduced mass the stretch of a bond to one of its N, other than H's, can be a quarter or more too low.", "series": ["Thermal ALD on HfN(100) with NH3 and then H2, in which the metal's precursor changes", "Thermal ALD on HfN(100) from Hf(CH3O)(MeCp)2(CH3), in which the co-reactant changes", "Thermal ALD from Hf(CH3O)(MeCp)2(CH3) and NH3 and then H2, in which the film or its face changes"], "conditions": "Hf(CH3O)(MeCp)2(CH3) at 10 Pa for 2 s, then NH3 at 100 Pa for 10 s, then H2 at 100 Pa for 10 s, each followed by 5 s in vacuum.", "method": {"slab": "The slab was cut from the crystal at rev-vdW-DF2's lattice (a = 4.529 Å), and is 6.9 Å thick, with its lowest 50% of atoms held and Hf and N outermost. In rev-vdW-DF2 it had the lowest surface energy of 6 endings with the film's own formula, of 6 low-index faces that aren't polar, each in its smallest cell.", "dft": "Plane-wave PAW DFT in our DFT code. Each adsorbed fragment and each step was calculated alone on a slab about 11 to 14 Å wide. Learned potentials proposed poses and paths, and rev-vdW-DF2 gave the structures and the adsorbates' harmonic vibrations. r²SCAN+rVV10, optB88-vdW and RPBE are single points on those. optB88-vdW is close kin to rev-vdW-DF2, so their agreement shows little. RPBE has no dispersion, and can leave a molecule unbound on those structures, which acts as a false barrier to its landing, so its kinetics means little for bulky precursors.", "network": "The steps were listed by rule: the loss of each ligand, the scissions of small fragments, chosen transfers of H and of ligands, and the ways to volatile products. A step outside that list may be faster. A metal complex or silane that any of our cycles doses is taken only in the pose in which it lands, even where a step makes it on the face. Some have a form that is lower by 0.2 to about 2 eV, so such a step can be far too slow. A larger ligand breaks down only by the one or two routes that a rough search with the learned potential PET-MAD found easiest, and takes H in one order. That choice matters: for one Ru precursor, adding other cycles' carbon fragments cut the growth 7 to 600 times, and the precursor's own deposition thousands of times. On a nitride the metal can also take one NH3, or a fragment of it, which may have fewer H as ligands leave. It keeps that while its other ligands leave in one assumed order. The metal and its N then join a nitride as at a kink, bare or with one adsorbed O, or in the further run with one halogen, and nitrides can grow in every run. No N bridges two adsorbed metal atoms, and the slab's own N can be bonded to, but leaves only by way of the solid. An amine or a hydrazine gives the metal N only by breaking on the face. For crowding, species with only N, H and the metal count as a co-reactant's, whichever reactant brought their N.", "rates": "Harmonic transition-state theory, on the adsorbates' own modes less a saddle's lowest, with those under 50 cm⁻¹ raised to that, and ideal gases with their full entropy. There's no tunnelling, and equivalent paths count once. Diffusion and a molecule's landing in its adsorbed state are assumed to have no barrier. An atom joins or leaves a solid, with no barrier, as a bare adatom. On a flat face a lone one usually lies well above the solid, so the last ligand may leave more easily at a real step or island. A metal atom can also do so with one of the face's O, as at a kink, and in a further run with one halogen. Either can give etching, which may or may not be real. Where DFT's layers of a compound film's own elements, or of Al or Zn, gather into islands, atoms also pass straight between those and the solids, which can speed etching as well as growth, though a step's values are a lone adatom's. Other atoms first have to leave theirs.", "simulation": "Our own mean-field rate equations, with 15 sites a nm² and nothing fitted to measurements, ran from the clean face for up to 100 cycles. Residues can go on building up for thousands, so even a growth that isn't marked as still changing may later fall, or stop. By-products never return, one with a metal, Si or B but no C or H leaves no faster than its vapour pressure in that functional allows (where it isn't also a reactant, and the calculated solids and 100 Pa of O2 can make it up; RPBE's is often many powers of ten above the others', and can give false etching), and the face keeps its structure. In a cycle, residues stay on top and block the face, and a solid that their chemical potentials favour is only noted. The precursor was also run by itself, on the steps that all its cycles on this face share, and once more with its metal's carbides, nitrides, oxides and phosphides free to grow and one atomic layer of the film within reach. Any carbon of its own can also become graphite, with no barrier, in a third such run, and in no other. In those three its own O, and its N except on a nitride, are crowded as its other fragments are. No other solid has a surface of its own, so the model can miss the growth of an oxide that ends a real window. The cycles ended sooner only where they repeated exactly, or were very slow to integrate. Any others are marked as still changing if their deposit varied by over 5% plus 0.005 atoms a nm² in the last 30, unless they swing. A swing's mean can depend on the time steps. The metal and each calculated compound of the film's two elements can grow, with no barrier to nucleation or to mixing, though a bare metal atom reaches a compound only through its pure solid, and one atomic layer of the earlier film can react in each cycle, or in the whole of a reactant's run by itself. Many windows rest on that depth. Bare foreign adatoms that are under 1e-20 a site name no solid, unless the face also holds islands of them, or bare carbon chains.", "crowding": "A fragment's binding weakens as in DFT's layers of it, or of one with the same two or more atoms other than H, and steeply beyond the densest, which a small cell can make too sharp for a large ligand. Any other, and NH3, is raised by the layer's spreading pressure times its van der Waals footprint, and if it's volatile by at most its binding. Any attraction in DFT's layers is left out, unless single atoms gather into islands. A gas with a calculated vapour pressure counts as volatile above 1e-4 Pa, a sharp switch that can itself start or stop the growth. Only this cycle's own layers lend their curves, so another cycle on this face may crowd the same fragment differently. A molecule that may lie on top of the layer takes almost no room, so one that evaporates slowly can pile up past a layer. A metal complex's saddle is raised as its reactants are, and any other by the mean of its two sides. There are no hydrogen bonds between unlike species, so NH3 and H2O are hindered too much. In 5678 of our rev-vdW-DF2 calculations of a fragment or a saddle in a layer of another, made after this rule was chosen, the mean rise was 0.52 eV, and 0.80 eV by this rule, whose mean error was 0.50 eV (77% of the rises' mean size). 40% of those layers were of O, CO, Cl or F, and 75% on pure metals. A full layer can jam, since a step's products need their whole size in it, which can give a false lack of growth. Growth can be very sensitive to those sizes: making one residue 7% smaller cut one cycle's a hundredfold, and giving fragments that differ only in H their own sizes, in place of one, moved some onsets by over 200 K, in several functionals alike. The model also assumes that H crowds only H, that bare metal atoms crowd only each other, that a co-reactant's own O, N, halogen, Si, B, Al or Zn species crowd only each other (but for O beside a halide or oxide precursor), and that all the rest crowd each other. In DFT's layers those groups do crowd each other. The assumption stands in for a real layer's defects and for reactions on top of it, so the groups' amounts can add up to more than a real face holds. One further run has a single group. Where a layer was calculated in two cells, and its lone fragment binds more strongly in the wider one than in the narrower, that gain is left out, as is any smaller repulsion."}, "checks_against_measurements": ["This model missed our pass mark against published processes (70% of each outcome right, and temperatures within 50 K, better than guessing their median and 75% in order). So did an earlier version, whose cases guided its changes. It ran at its own doses, on flat faces, and is fitted to no case, but wasn't built blind to any. Growth counted, self-limited or not, at any temperature that the paper tried, unless one foreign solid stayed favoured. The figures are rev-vdW-DF2's. Its new cases are too few for a pass. Of 6 processes that grew the metal, it grew it in 3, but all of those are just old cases with one more dose. In 6 that grew an oxide or a nitride, it grew no metal, but nothing else either. For 7 precursors, its temperatures of decomposition were a mean 219 K from the published ones (42% of the absolute temperature; +162 K with its sign), or 120 K (23%; +40 K) if their carbon can become graphite, against 85 K for guessing their median. Many of the published ones are only upper bounds, and one is disputed. On the old cases, which are no test of the changes, it grew the metal in 19 of the 24 that did (RPBE in 4, and rev-vdW-DF2 in 2 if every adsorbate crowds every other), and wrongly in 3 of the 11 that didn't. It was off by 78 K (16%; +58 K) in 18 lowest reported temperatures of growth, against 47 K for guessing, and by 267 K (50%; +255 K) in 8 of decomposition, or 126 K (24%; +37 K) with graphite, against 86 K. Temperatures outside 50 to 650 °C count as those ends, and without graphite 9 of the 15 precursors didn't decompose below 650 °C. Most of the processes that grew the metal burn the ligands of Ru, Rh or Ir, and none confirms the model's growth from a chloride, or of a silicide or an aluminide.", "The model also missed our pass mark on published processes for Co, Cu, Ni, Pt, W and four nitrides, with no silicide or aluminide among them. They were listed beforehand, but the model was then changed after runs on closely related cycles, and a few weren't calculated. In rev-vdW-DF2 it grew the metal in 13 of 15 that did (7 if every adsorbate crowds every other, and 4 in RPBE), though two of those were only a Cu precursor's own decomposition. The count stayed at 13 until more of nitrogen's steps were added, which made it 14, but that came after these results had been seen, so the gain is no test. It grew the metal in just 2 of 12 more that had been set aside as poorer tests. It grew a conducting nitride in 2 of 10 that did, and only from 450 °C. Of 28 that gave an oxide, another nitride or nothing, it wrongly grew the conductor in 11 (4 with that crowding), and nothing in 14. With O₂ or O₃ as the only co-reactant, all 12 processes of Co, Cu, Ni and W really gave oxides, but it gave the metal in 7. It was off by a mean 122 K (23% of the absolute temperature; +89 K with its sign) in 11 lowest reported temperatures of growth, most of all on the nitrides, against 79 K for guessing their median. In 11 temperatures of decomposition, many only bounds and none on Cu or Ni, it was off by 264 K (51%; +264 K), or 135 K (26%; +84 K) with graphite, against 66 K. Those figures count as 650 °C the 2 that didn't grow below that, and the 7 that didn't decompose (1 with graphite).", "Against the tabulated enthalpies of 26 whole reactions of 12 precursors (halides, carbonyls and RuO₄), for each molecule of precursor, the mean absolute error was 1.57 eV (47% of the mean size) in rev-vdW-DF2, 1.59 (47%) in r²SCAN+rVV10, 1.94 (57%) in optB88-vdW and 1.76 (52%) in RPBE. Every one was too far uphill in every method, so the methods' spread doesn't show this error. VASP repeated three of them in all but RPBE, and was a further 0.05 to 0.36 eV uphill (2% to 13% of the error). In rev-vdW-DF2, 93 differences between them of over 0.3 eV (5.1 on average) were 15% off, and 95% had the right sign. So rev-vdW-DF2 missed our pass mark (0.5 eV and 15%). For 3 that burn two precursors' ligands, the mean absolute error was 5.53 eV (8.9% of the mean size) in rev-vdW-DF2, 4.46 (7.1%) in r²SCAN+rVV10, 5.67 (9.1%) in optB88-vdW and 4.88 (7.8%) in RPBE. So rev-vdW-DF2 missed our pass mark (the same).", "Against 15 barriers of small molecules on Ru, Rh, Ir and NiAl, derived from measurements (three are those of functionals that match molecular beams, one of them RPBE), the mean absolute error was 0.41 eV (46% of the mean size) in rev-vdW-DF2, 0.50 (55%) in r²SCAN+rVV10, 0.35 (39%) in optB88-vdW and 0.16 (18%) in RPBE. On average rev-vdW-DF2 put the 7 from the gas 0.56 eV (77%) too low, the 5 splittings on the surface 0.29 eV (31%) too low and the 3 recombinations 0.28 eV (22%) too high. In rev-vdW-DF2, 29 differences between them of over 0.2 eV (0.87 on average) were 58% off, and 86% had the right sign. So rev-vdW-DF2 missed our pass mark (0.2 eV and 25%, with differences under 50% off and 85% right in sign). RPBE met it. Trends between faces are barely tested. No measured case had a halogen, a precursor or a large ligand, or was on Mo or a silicide.", "Against 9 binding energies of H, O and small molecules on Ru, Rh and Ir, derived from measurements, the mean absolute error was 0.33 eV (29% of the mean size) in rev-vdW-DF2, 0.49 (43%) in r²SCAN+rVV10, 0.33 (29%) in optB88-vdW and 0.29 (25%) in RPBE. In rev-vdW-DF2, all of them were too strong. RPBE's error is mostly that of NH₃ and two alkanes, which it binds too weakly or not at all. In rev-vdW-DF2, 7 differences between them of over 0.2 eV (0.61 on average) were 25% off, and 100% had the right sign. So rev-vdW-DF2 missed our pass mark (0.2 eV and 25%, with differences under 50% off and 85% right in sign). Trends between faces are barely tested. No measured case had a halogen, a precursor or a large ligand, or was on Mo or a compound."], "this_network": {"fragments": 106, "steps": {"with a saddle": 183, "with no saddle on their lowest proposed path": 3, "with an estimated top": 17, "left out for want of a value": 1}, "layers": 18, "left_out": ["Hf(CH3O)(MeCp)2(CH3)* + H* → Hf(CH3O)(MeCp)(CH3)* + MeCpH*"]}, "how_steps_are_given": "Each functional's list is the reaction energy and the barrier (electronic, in eV), and log10 of the rate constant per second at 200, 300 and 400 °C. All are for the bare face, and count from reactants that lie apart, so crowding changes them. A rate is the constant times each reactant's coverage, and a landing's is for one site at its dose's pressure. The bonds and the prefactor are rev-vdW-DF2's, and the prefactor goes with the electronic barrier at 300 °C. The lists of fastest steps rank only scissions, chosen transfers and desorption, and not additions or most other reverse steps, which may be faster.", "cycle": {"simulation": "rev-vdW-DF2's at 325 °C", "outcome": "unlimited growth, off the film's composition, with solid C favoured", "its last cycle's balance for each Hf atom, to two figures, without traces but with side reactions, which an endless supply of gas can make huge": "Hf(CH3O)(MeCp)2(CH3)(g) + 14 NH3(g) → 0.33 Hf3N4(s) + 0.026 HfN(s) + 2 cyclo[C(CH2)CHCHCHCH](g) + 0.46 C2H4(g) + CO(g) + 25 H2(g) + 6.6 N2(g) + 0.073 CH3(g)", "doubt": "For its gases to leave at 325 °C, the model's crowding has to weaken their binding: cyclo[C(CH2)CHCHCHCH]'s by at least 1.0 eV. On a real face they may stay, or react in another way.", "route": "One closed route along that cycle's net flows, for one unit of Hf3N4. Others run beside it, so its net reaction needn't be the balance. On balance this route takes up no H2.", "net": {"reaction": "3 Hf(CH3O)(MeCp)2(CH3)(g) + 4 NH3(g) → Hf3N4(s) + 6 cyclo[C(CH2)CHCHCHCH](g) + 3/2 C2H4(g) + 3 CO(g) + 15 H2(g)", "electronic energy, and free energy at 200, 300 and 400 °C with each gas at 1 bar, in eV": {"rev-vdW-DF2": [16.33, 1.36, -1.0, -3.39], "r²SCAN+rVV10": [18.61, 3.64, 1.27, -1.12], "optB88-vdW": [15.75, 0.78, -1.59, -3.98], "RPBE": [15.46, 0.49, -1.88, -4.27]}, "agreement": "The functionals disagree on the sign at 300 °C, where they differ by up to 3.15 eV, or 220% of its mean size."}, "doses": [{"dose": "Hf(CH3O)(MeCp)2(CH3)", "sum": "3 Hf(CH3O)(MeCp)2(CH3)(g) + 3 cyclo[C(CH2)CHCHCHCH]* → 3 Hf(cyclo[C(CH2)CHCHCHCH])* + 6 cyclo[C(CH2)CHCHCHCH](g) + 3/2 C2H4(g) + 3 CO(g) + 9 H2(g)", "steps": [{"step": "Hf(CH3O)(MeCp)2(CH3)(g) → Hf(CH3O)(MeCp)2(CH3)*", "times": "3", "rev-vdW-DF2": [-2.26, 0.0, 3.6, 3.6, 3.5], "r²SCAN+rVV10": [-2.85, 0.0, 3.6, 3.6, 3.5], "optB88-vdW": [-2.52, 0.0, 3.6, 3.6, 3.5], "RPBE": [0.3, 0.3, -6.2, -5.6, -5.1]}, {"step": "Hf(CH3O)(MeCp)2(CH3)* → Hf(CH3O)(MeCp)(CH3)* + (MeCp)*", "times": "3", "note": "Its top isn't a converged saddle, but is held where a learned potential's was.", "rev-vdW-DF2": [-0.88, 0.37, 9.2, 9.9, 10.4], "r²SCAN+rVV10": [-0.96, 0.3, 9.9, 10.5, 10.9], "optB88-vdW": [-0.91, 0.3, 9.9, 10.5, 10.9], "RPBE": [-0.95, 0.24, 10.5, 11.0, 11.3], "log10_prefactor": 13.1}, {"step": "Hf(CH3O)(MeCp)(CH3)* → Hf(MeCp)(CH3)* + CH3O*", "times": "3", "rev-vdW-DF2": [0.51, 1.2, 0.4, 2.5, 4.1], "r²SCAN+rVV10": [0.42, 1.16, 0.9, 3.0, 4.4], "optB88-vdW": [0.48, 1.15, 0.9, 3.0, 4.4], "RPBE": [0.13, 1.12, 1.3, 3.3, 4.7], "bonds_at_the_saddle": "Hf–O 3.34 Å", "log10_prefactor": 13.1}, {"step": "Hf(MeCp)(CH3)* → Hf(MeCp)* + CH3*", "times": "3", "rev-vdW-DF2": [0.82, 1.27, -1.0, 1.4, 3.1], "r²SCAN+rVV10": [0.68, 1.18, -0.1, 2.1, 3.7], "optB88-vdW": [0.71, 1.18, -0.1, 2.2, 3.7], "RPBE": [0.25, 0.99, 2.0, 3.9, 5.2], "bonds_at_the_saddle": "Hf–C 3.88 Å", "log10_prefactor": 12.5}, {"step": "Hf(MeCp)* → Hf(cyclo[C(CH2)CHCHCHCH])* + H*", "times": "3", "rev-vdW-DF2": [-0.35, 0.79, 5.7, 6.9, 7.8], "r²SCAN+rVV10": [-0.5, 0.92, 4.3, 5.7, 6.8], "optB88-vdW": [-0.42, 0.84, 5.1, 6.4, 7.4], "RPBE": [-0.13, 0.98, 3.7, 5.2, 6.3], "bonds_at_the_saddle": "C–H 1.44 Å", "log10_prefactor": 13.8}, {"step": "(MeCp)* → cyclo[C(CH2)CHCHCHCH]* + H*", "times": "3", "rev-vdW-DF2": [-0.34, 1.12, 2.0, 3.8, 5.0], "r²SCAN+rVV10": [-0.68, 1.06, 2.6, 4.3, 5.5], "optB88-vdW": [-0.49, 1.11, 2.1, 3.9, 5.1], "RPBE": [-0.34, 1.29, 0.1, 2.2, 3.7], "bonds_at_the_saddle": "C–H 1.63 Å", "log10_prefactor": 13.6}, {"step": "cyclo[C(CH2)CHCHCHCH]* → cyclo[C(CH2)CHCHCHCH](g)", "times": "6", "rev-vdW-DF2": [3.27, 3.27, -17.0, -11.0, -6.8], "r²SCAN+rVV10": [3.9, 3.9, -23.7, -16.5, -11.5], "optB88-vdW": [3.44, 3.44, -18.8, -12.5, -8.1], "RPBE": [1.99, 1.99, -3.4, 0.2, 2.7], "log10_prefactor": 17.7}, {"step": "CH3O* → HCHO* + H*", "times": "3", "rev-vdW-DF2": [0.35, 1.43, -1.6, 0.7, 2.4], "r²SCAN+rVV10": [0.05, 1.44, -1.8, 0.6, 2.3], "optB88-vdW": [0.2, 1.39, -1.2, 1.1, 2.7], "RPBE": [0.39, 1.52, -2.6, -0.1, 1.7], "bonds_at_the_saddle": "C–H 2.52 Å", "log10_prefactor": 13.3}, {"step": "HCHO* → HCO* + H*", "times": "3", "rev-vdW-DF2": [0.58, 1.06, 3.2, 4.9, 6.1], "r²SCAN+rVV10": [0.58, 1.13, 2.4, 4.3, 5.6], "optB88-vdW": [0.52, 1.06, 3.2, 4.9, 6.1], "RPBE": [0.57, 1.15, 2.2, 4.1, 5.5], "bonds_at_the_saddle": "C–H 1.77 Å", "log10_prefactor": 14.2}, {"step": "HCO* → CO* + H*", "times": "3", "note": "Its lowest proposed path had no saddle. Any further barrier is the height of a pose on that path over the lowest one.", "rev-vdW-DF2": [0.32, 0.78, 6.6, 8.0, 9.0], "r²SCAN+rVV10": [0.34, 0.88, 5.6, 7.2, 8.3], "optB88-vdW": [0.28, 0.82, 6.2, 7.6, 8.7], "RPBE": [0.1, 0.64, 8.1, 9.3, 10.1], "log10_prefactor": 14.9}, {"step": "CO* → CO(g)", "times": "3", "rev-vdW-DF2": [1.16, 1.16, 3.6, 5.6, 7.0], "r²SCAN+rVV10": [1.28, 1.28, 2.3, 4.5, 6.0], "optB88-vdW": [1.21, 1.21, 3.0, 5.1, 6.5], "RPBE": [0.84, 0.84, 7.0, 8.4, 9.4], "log10_prefactor": 15.8}, {"step": "CH3* → CH2* + H*", "times": "3", "rev-vdW-DF2": [0.74, 1.55, -3.0, -0.3, 1.5], "r²SCAN+rVV10": [0.5, 1.54, -2.9, -0.3, 1.6], "optB88-vdW": [0.63, 1.49, -2.4, 0.1, 1.9], "RPBE": [0.82, 1.69, -4.5, -1.6, 0.5], "bonds_at_the_saddle": "C–H 1.92 Å", "log10_prefactor": 13.3}, {"step": "2 CH2* → C2H4*", "times": "3/2", "rev-vdW-DF2": [-0.79, 0.81, 4.5, 6.1, 7.1], "r²SCAN+rVV10": [-0.55, 1.11, 1.4, 3.5, 4.9], "optB88-vdW": [-0.7, 0.87, 3.9, 5.6, 6.7], "RPBE": [-0.85, 0.92, 3.4, 5.1, 6.3], "bonds_at_the_saddle": "C–C 2.32 Å", "log10_prefactor": 13.2}, {"step": "C2H4* → C2H4(g)", "times": "3/2", "rev-vdW-DF2": [0.98, 0.98, 5.9, 7.7, 8.9], "r²SCAN+rVV10": [1.46, 1.46, 0.8, 3.5, 5.3], "optB88-vdW": [1.14, 1.14, 4.2, 6.3, 7.7], "RPBE": [0.53, 0.53, 10.7, 11.7, 12.3], "log10_prefactor": 16.3}, {"step": "2 H* → H2*", "times": "9", "rev-vdW-DF2": [0.57, 1.15, 0.9, 3.0, 4.5], "r²SCAN+rVV10": [0.92, 1.37, -1.5, 1.1, 2.9], "optB88-vdW": [0.73, 1.28, -0.5, 1.8, 3.5], "RPBE": [0.76, 1.35, -1.2, 1.3, 3.0], "bonds_at_the_saddle": "H–H 1.17 Å", "log10_prefactor": 13.1}, {"step": "H2* → H2(g)", "times": "9", "rev-vdW-DF2": [0.15, 0.15, 12.4, 12.5, 12.6], "r²SCAN+rVV10": [0.22, 0.22, 11.7, 11.9, 12.1], "optB88-vdW": [12.3, 12.5, 12.5], "RPBE": [-0.05, 0.0, 13.0, 13.1, 13.1], "log10_prefactor": 13.9}]}, {"dose": "NH3", "sum": "3 Hf(cyclo[C(CH2)CHCHCHCH])* + 4 NH3(g) → Hf3N4(s) + 3 cyclo[C(CH2)CHCHCHCH]* + 6 H2(g)", "steps": [{"step": "NH3(g) → NH3*", "times": "4", "rev-vdW-DF2": [-1.07, 0.0, 5.3, 5.2, 5.2], "r²SCAN+rVV10": [-1.17, 0.0, 5.3, 5.2, 5.2], "optB88-vdW": [-1.11, 0.0, 5.3, 5.2, 5.2], "RPBE": [-0.59, 0.0, 5.3, 5.2, 5.2]}, {"step": "NH3* → NH2* + H*", "times": "6", "rev-vdW-DF2": [-0.43, 1.02, 2.7, 4.3, 5.4], "r²SCAN+rVV10": [-0.74, 0.99, 3.0, 4.5, 5.6], "optB88-vdW": [-0.59, 1.06, 2.3, 4.0, 5.2], "RPBE": [-0.46, 1.06, 2.2, 3.9, 5.1], "bonds_at_the_saddle": "N–H 1.46 Å", "log10_prefactor": 13.3}, {"step": "2 NH2* → NH3* + NH*", "times": "2", "rev-vdW-DF2": [1.08, 1.08, 3.5, 5.6, 7.1], "r²SCAN+rVV10": [1.15, 1.15, 2.7, 5.0, 6.6], "optB88-vdW": [1.06, 1.06, 3.7, 5.8, 7.3], "RPBE": [0.8, 0.8, 6.5, 8.1, 9.2], "bonds_at_the_saddle": "N–H 1.41 Å, N–H 1.25 Å", "log10_prefactor": 15.1}, {"step": "2 NH* → NH2* + N*", "rev-vdW-DF2": [0.31, 0.72, 5.0, 6.1, 6.9], "r²SCAN+rVV10": [0.36, 0.76, 4.6, 5.8, 6.7], "optB88-vdW": [0.39, 0.82, 3.9, 5.3, 6.2], "RPBE": [0.72, 1.11, 0.9, 2.7, 4.0], "bonds_at_the_saddle": "N–H 1.33 Å, N–H 1.31 Å", "log10_prefactor": 12.5}, {"step": "Hf(cyclo[C(CH2)CHCHCHCH])* + H* → Hf(MeCp)*", "times": "3", "rev-vdW-DF2": [0.35, 1.14, 1.0, 3.2, 4.7], "r²SCAN+rVV10": [0.5, 1.42, -2.0, 0.7, 2.6], "optB88-vdW": [0.42, 1.26, -0.2, 2.2, 3.9], "RPBE": [0.13, 1.1, 1.4, 3.5, 5.0], "bonds_at_the_saddle": "C–H 1.44 Å", "log10_prefactor": 13.2}, {"step": "Hf(MeCp)* + NH2* → Hf(MeCp)(NH2)*", "times": "3", "rev-vdW-DF2": [-1.22, 0.26, 10.3, 10.7, 11.0], "r²SCAN+rVV10": [-1.11, 0.35, 9.3, 10.0, 10.4], "optB88-vdW": [-1.15, 0.27, 10.2, 10.7, 11.0], "RPBE": [-0.87, 0.37, 9.1, 9.8, 10.3], "bonds_at_the_saddle": "Hf–N 3.22 Å", "log10_prefactor": 13.0}, {"step": "Hf(MeCp)(NH2)* → Hf(MeCp)(NH)* + H*", "times": "3", "rev-vdW-DF2": [-0.21, 0.71, 6.5, 7.6, 8.3], "r²SCAN+rVV10": [-0.43, 0.74, 6.2, 7.3, 8.1], "optB88-vdW": [-0.38, 0.72, 6.4, 7.5, 8.3], "RPBE": [-0.27, 0.83, 5.2, 6.5, 7.4], "bonds_at_the_saddle": "N–H 1.40 Å", "log10_prefactor": 13.8}, {"step": "Hf(MeCp)(NH)* → Hf(MeCp)N* + H*", "times": "3", "rev-vdW-DF2": [0.56, 1.01, 3.1, 4.8, 5.9], "r²SCAN+rVV10": [0.35, 1.01, 3.1, 4.7, 5.9], "optB88-vdW": [0.4, 1.03, 2.8, 4.6, 5.8], "RPBE": [0.49, 1.06, 2.5, 4.3, 5.5], "bonds_at_the_saddle": "N–H 1.46 Å", "log10_prefactor": 13.6}, {"step": "Hf(MeCp)N* → HfN* + (MeCp)*", "times": "3", "note": "Its top is the highest of several saddles.", "rev-vdW-DF2": [0.58, 1.03, 1.8, 3.7, 5.0], "r²SCAN+rVV10": [0.64, 1.12, 0.9, 2.9, 4.3], "optB88-vdW": [0.53, 0.97, 2.5, 4.2, 5.5], "RPBE": [0.79, 1.3, -1.0, 1.3, 3.0], "bonds_at_the_saddle": "Hf–C 3.77 Å", "log10_prefactor": 12.8}, {"step": "(MeCp)* → cyclo[C(CH2)CHCHCHCH]* + H*", "times": "3", "values": "as above"}, {"step": "HfN* → HfN(s), as at a kink, with no saddle by assumption", "times": "3", "reaction_energy_eV": {"rev-vdW-DF2": -3.27, "r²SCAN+rVV10": -3.31, "optB88-vdW": -3.12, "RPBE": -2.89}}, {"step": "3 HfN(s) + N* → Hf3N4(s)", "reaction_energy_eV": {"rev-vdW-DF2": -1.29, "r²SCAN+rVV10": -1.35, "optB88-vdW": -1.24, "RPBE": -0.97}}, {"step": "2 H* → H2*", "times": "6", "values": "as above"}, {"step": "H2* → H2(g)", "times": "6", "values": "as above"}]}]}, "competing_reactions": {"fastest_steps_of_each_reactant_and_ligand": {"Hf(CH3O)(MeCp)2(CH3)*": [{"step": "Hf(CH3O)(MeCp)2(CH3)* → Hf(CH3O)(MeCp)(CH3)* + (MeCp)*", "values": "as above"}, {"step": "Hf(CH3O)(MeCp)2(CH3)* → Hf(CH3O)(MeCp)2* + CH3*", "note": "Its top is the highest of several saddles.", "rev-vdW-DF2": [0.79, 3.4, 4.9, 6.0], "r²SCAN+rVV10": [-0.28, 0.76, 3.7, 5.2, 6.2], "optB88-vdW": [-0.18, 0.78, 3.5, 5.0, 6.1], "RPBE": [-0.3, 0.96, 1.6, 3.4, 4.7], "bonds_at_the_saddle": "Hf–C 4.08 Å", "log10_prefactor": 11.9}, {"step": "Hf(CH3O)(MeCp)2(CH3)* → Hf(CH3O)(MeCp)2(CH2)* + H*", "rev-vdW-DF2": [0.09, 1.1, 2.5, 4.3, 5.6], "r²SCAN+rVV10": [-0.13, 1.1, 2.5, 4.3, 5.6], "optB88-vdW": [-0.06, 1.07, 2.8, 4.6, 5.8], "RPBE": [-0.2, 1.16, 1.9, 3.8, 5.1], "bonds_at_the_saddle": "C–H 1.75 Å", "log10_prefactor": 14.0}, {"step": "Hf(CH3O)(MeCp)2(CH3)* → Hf(CH3O)(MeCp)2(CH3)(g)", "rev-vdW-DF2": [2.26, 2.26, -4.4, -0.2, 2.7], "r²SCAN+rVV10": [2.85, 2.85, -10.6, -5.3, -1.7], "optB88-vdW": [2.52, 2.52, -7.1, -2.5, 0.8], "RPBE": [-0.3, 0.0, 13.0, 13.1, 13.1], "log10_prefactor": 19.7}], "NH3*": [{"step": "NH3* + NH* → 2 NH2*", "rev-vdW-DF2": [-1.08, 0.0, 13.0, 13.1, 13.1], "r²SCAN+rVV10": [-1.15, 0.0, 13.0, 13.1, 13.1], "optB88-vdW": [-1.06, 0.0, 13.0, 13.1, 13.1], "RPBE": [-0.8, 0.0, 13.0, 13.1, 13.1], "bonds_at_the_saddle": "N–H 1.41 Å, N–H 1.25 Å", "log10_prefactor": 13.1}, {"step": "NH3* + N* → NH2* + NH*", "rev-vdW-DF2": [-1.4, 0.0, 13.0, 13.1, 13.1], "r²SCAN+rVV10": [-1.51, 0.0, 13.0, 13.1, 13.1], "optB88-vdW": [-1.45, 0.0, 13.0, 13.1, 13.1], "RPBE": [-1.52, 0.0, 13.0, 13.1, 13.1], "bonds_at_the_saddle": "N–H 1.44 Å, N–H 1.26 Å", "log10_prefactor": 13.1}, {"step": "NH3* + O* → NH2* + OH*", "rev-vdW-DF2": [-0.64, 0.0, 13.0, 13.1, 13.1], "r²SCAN+rVV10": [-0.71, 0.0, 13.0, 13.1, 13.1], "optB88-vdW": [-0.61, 0.0, 13.0, 13.1, 13.1], "RPBE": [-0.45, 0.0, 13.0, 13.1, 13.1], "bonds_at_the_saddle": "N–H 1.31 Å, H–O 1.24 Å", "log10_prefactor": 13.1}, {"step": "NH3* → NH3(g)", "rev-vdW-DF2": [1.07, 1.07, 4.5, 6.3, 7.5], "r²SCAN+rVV10": [1.17, 1.17, 3.4, 5.4, 6.7], "optB88-vdW": [1.11, 1.11, 4.1, 5.9, 7.2], "RPBE": [0.59, 0.59, 9.6, 10.5, 11.1], "log10_prefactor": 15.7}, {"step": "NH3* → NH2* + H*", "values": "as above"}], "H2*": [{"step": "H2* → H2(g)", "values": "as above"}, {"step": "H2* → 2 H*", "rev-vdW-DF2": [-0.57, 0.58, 6.6, 7.4, 8.0], "r²SCAN+rVV10": [-0.92, 0.45, 7.9, 8.6, 9.0], "optB88-vdW": [-0.73, 0.55, 6.9, 7.7, 8.2], "RPBE": [-0.76, 0.58, 6.5, 7.4, 8.0], "bonds_at_the_saddle": "H–H 1.17 Å", "log10_prefactor": 12.5}], "CH3*": [{"step": "CH3* → CH2* + H*", "values": "as above"}, {"step": "CH3* → CH3(g)", "rev-vdW-DF2": [2.48, 2.48, -10.1, -5.7, -2.7], "r²SCAN+rVV10": [2.57, 2.57, -11.0, -6.5, -3.3], "optB88-vdW": [2.55, 2.55, -10.9, -6.4, -3.2], "RPBE": [2.18, 2.18, -6.9, -3.1, -0.4], "log10_prefactor": 16.1}], "(MeCp)*": [{"step": "(MeCp)* → cyclo[C(CH2)CHCHCHCH]* + H*", "values": "as above"}], "CH3O*": [{"step": "CH3O* + NH3* → CH3OH* + NH2*", "rev-vdW-DF2": [0.95, 1.03, 1.0, 2.8, 4.1], "r²SCAN+rVV10": [0.97, 1.04, 0.8, 2.6, 4.0], "optB88-vdW": [0.97, 1.02, 0.8, 2.7, 4.0], "RPBE": [1.13, 1.13, -0.9, 1.3, 2.8], "bonds_at_the_saddle": "N–H 3.86 Å, O–H 0.97 Å", "log10_prefactor": 11.9}, {"step": "CH3O* → HCHO* + H*", "values": "as above"}, {"step": "CH3O* → CH3* + O*", "rev-vdW-DF2": [-0.44, 1.99, -8.1, -4.5, -2.0], "r²SCAN+rVV10": [-0.76, 2.04, -8.6, -5.0, -2.4], "optB88-vdW": [-0.63, 1.93, -7.4, -4.0, -1.6], "RPBE": [-0.71, 2.11, -9.4, -5.6, -3.0], "bonds_at_the_saddle": "C–O 1.96 Å", "log10_prefactor": 13.0}]}, "the_precursor_alone": {"about": "One dose and purge of the precursor on the clean face at 400 °C, in rev-vdW-DF2's simulation.", "gases_given_off_less_taken_up_per_nm2": {"H2(g)": 8.9, "cyclo[C(CH2)CHCHCHCH](g)": 3.5, "Hf(CH3O)(MeCp)2(CH3)(g)": -3.0, "CO(g)": 3.0, "C2H4(g)": 1.3, "CH3(g)": 0.39, "CH4(g)": 0.033}, "left_on_each_nm2": {"Hf*": 2.9, "cyclo[C(CH2)CHCHCHCH]*": 2.5}, "one_of_its_routes": "Hf(CH3O)(MeCp)2(CH3)(g) → Hf* + 2 cyclo[C(CH2)CHCHCHCH](g) + 1/2 C2H4(g) + CO(g) + 3 H2(g)", "steps": [{"step": "Hf(CH3O)(MeCp)2(CH3)(g) → Hf(CH3O)(MeCp)2(CH3)*", "values": "as above"}, {"step": "Hf(CH3O)(MeCp)2(CH3)* → Hf(CH3O)(MeCp)(CH3)* + (MeCp)*", "values": "as above"}, {"step": "Hf(CH3O)(MeCp)(CH3)* → Hf(MeCp)(CH3)* + CH3O*", "values": "as above"}, {"step": "Hf(MeCp)(CH3)* → Hf(MeCp)* + CH3*", "values": "as above"}, {"step": "Hf(MeCp)* → Hf(cyclo[C(CH2)CHCHCHCH])* + H*", "values": "as above"}, {"step": "Hf(cyclo[C(CH2)CHCHCHCH])* → Hf* + cyclo[C(CH2)CHCHCHCH]*", "note": "Its top is the highest of several saddles.", "rev-vdW-DF2": [1.19, 1.75, -5.2, -2.0, 0.2], "r²SCAN+rVV10": [1.0, 1.62, -3.8, -0.9, 1.1], "optB88-vdW": [0.99, 1.56, -3.2, -0.4, 1.6], "RPBE": [1.6, 2.13, -9.2, -5.4, -2.7], "bonds_at_the_saddle": "Hf–C 3.29 Å", "log10_prefactor": 13.4}, {"step": "(MeCp)* → cyclo[C(CH2)CHCHCHCH]* + H*", "values": "as above"}, {"step": "cyclo[C(CH2)CHCHCHCH]* → cyclo[C(CH2)CHCHCHCH](g)", "times": "2", "values": "as above"}, {"step": "CH3O* → HCHO* + H*", "values": "as above"}, {"step": "HCHO* → HCO* + H*", "values": "as above"}, {"step": "HCO* → CO* + H*", "values": "as above"}, {"step": "CO* → CO(g)", "values": "as above"}, {"step": "CH3* → CH2* + H*", "values": "as above"}, {"step": "2 CH2* → C2H4*", "times": "1/2", "values": "as above"}, {"step": "C2H4* → C2H4(g)", "times": "1/2", "values": "as above"}, {"step": "2 H* → H2*", "times": "3", "values": "as above"}, {"step": "H2* → H2(g)", "times": "3", "values": "as above"}]}, "by_thermodynamics": {"about": "Each reactant's most favourable overall reaction by itself or with the film, whatever its rate, among the calculated solids and this network's gases, by rev-vdW-DF2's free energy at 300 °C.", "Hf(CH3O)(MeCp)2(CH3)": {"reaction": "Hf(CH3O)(MeCp)2(CH3)(g) → 1/2 HfO2(s) + 1/2 HfC(s) + 17/2 C(s) + 5 CH4(g)", "electronic energy, and free energy at 200, 300 and 400 °C with each gas at 1 bar, in eV": {"rev-vdW-DF2": [-6.5, -8.83, -9.25, -9.66], "r²SCAN+rVV10": [-6.78, -9.12, -9.54, -9.95], "optB88-vdW": [-6.64, -8.98, -9.4, -9.8], "RPBE": [-5.57, -7.91, -8.33, -8.73]}, "agreement": "The functionals agree on the sign at 300 °C, where they differ by up to 1.21 eV, or 13% of its mean size."}, "NH3": {"reaction": "3 HfN(s) + NH3(g) → Hf3N4(s) + 3/2 H2(g)", "electronic energy, and free energy at 200, 300 and 400 °C with each gas at 1 bar, in eV": {"rev-vdW-DF2": [-0.07, -0.45, -0.47, -0.5], "r²SCAN+rVV10": [-0.35, -0.73, -0.75, -0.77], "optB88-vdW": [-0.27, -0.65, -0.67, -0.69], "RPBE": [0.44, 0.06, 0.04, 0.02]}, "agreement": "The functionals disagree on the sign at 300 °C, where they differ by up to 0.79 eV, or 164% of its mean size."}, "H2": "none"}, "decomposition_in_the_gas": {"method": "Single points in Gaussian bases in our DFT code, on PBE0-D3(BJ) structures, for the single steps that a search with the learned potential OrbMol-v2 found likeliest. Saddles have transition-state theory's rates, and bonds that break without one a ceiling, from rejoining at every collision. The rates are for 10 Pa of the vapour in 100 Pa of N2, and are forward ones alone, so less is lost where the products rejoin. Surfaces, chains and routes of several steps aren't counted, and can be far faster. Against 5 measured rates of silanes' and aluminium alkyls' eliminations at high pressure, the rates were off by a mean factor of 18.1 in ωB97M-V, 19.8 in PBE0-D3(BJ) and 86.0 in r²SCAN-D4. As free-energy barriers, in ωB97M-V, 8 differences between them of over 0.2 eV (0.68 on average) were 29% off, and 100% had the right sign. So ωB97M-V missed our pass mark (tenfold, with differences under 50% off and 85% right in sign). No transition metal's rate was checked, nor the slowing at low pressure. These rates aren't in the simulation.", "Hf(CH3O)(MeCp)2(CH3)": {"fastest_at_400_°C": "Hf(CH3O)(MeCp)2(CH3) → Hf(HCHO)(MeCp)2 + CH4", "log10 of the calculated channels' forward rate per second at 200, 300 and 400 °C": {"ωB97M-V": [-6.5, -3.2, -0.9], "PBE0-D3(BJ)": [-4.5, -1.6, 0.5], "r²SCAN-D4": [-4.0, -1.2, 0.8], "ωB97M(2)": [-5.5, -2.4, -0.2]}}, "NH3": {"fastest_at_400_°C": "NH3 → NH2 + H", "log10 of a ceiling on the calculated channels' forward rate per second at 200, 300 and 400 °C": {"ωB97M-V": [-38.2, -29.6, -23.6], "PBE0-D3(BJ)": [-36.8, -28.6, -22.7], "r²SCAN-D4": [-36.3, -28.1, -22.3], "ωB97M(2)": [-38.4, -29.8, -23.8], "CCSD(T)": [-37.9, -29.4, -23.5]}}, "H2": {"fastest_at_400_°C": "H2 → 2 H", "log10 of a ceiling on the calculated channels' forward rate per second at 200, 300 and 400 °C": {"ωB97M-V": [-39.8, -31.6, -25.8], "PBE0-D3(BJ)": [-38.0, -30.1, -24.5], "r²SCAN-D4": [-39.4, -31.3, -25.6], "ωB97M(2)": [-39.8, -31.6, -25.8], "CCSD(T)": [-40.2, -31.9, -26.1]}}}}, "simulated_growth": {"about": "Simulated every 25 °C. Growth is the metal's atoms a nm² in the last cycle, and counts from 0.15. It's unlimited, as in chemical vapour deposition, if it's over 30 or if a dose of the precursor by itself still deposits over a quarter as much after 200 to 1,900 s of it, on the shared steps, which lack any traps or routes that this cycle's add. That deposit may then still be changing, by tenfold or more. What one reactant deposits otherwise is named at about that share, and etching is a net loss of the metal. Such rates assume an endless supply of gas. Self-limited growth needn't be saturated, since the cycle may clear the residues that stop a reactant by itself. A window is where growth is self-limited, the metal's share of the deposit is within 9 at.% of the film's, the precursor doesn't go on depositing with its residues, and no foreign solid is named. One is named only if it's favoured at the end of every dose (in unlimited growth, of the precursor's), among the elements and the incomplete set of compounds, nearly all binary, that were calculated. The face also has to hold over one atom a nm² of each of its foreign elements, even if only in whole ligands, so a solid may be favoured within a window too. Of several, the one that gains most for each of its atoms is named, though another may be more stable. Here a deposit with over 7 N for 6 Hf is off the film's composition too, since Hf3N4 would otherwise count as HfN. All four functionals put every checked deposition from a halide, a carbonyl or RuO4 too far uphill, by about half of its enthalpy's mean size, so a lack of growth, or etching, may be false even where they agree.", "doubt": "On a nitride the model has only some of the states through which a real cycle may run, and the metal has to lose its halogens and organic ligands before it joins the film. That can decide the outcome, so a lack of growth may be false. In rev-vdW-DF2 a deposit of another composition grows at 325 to 650 °C, which doesn't count as the film. At 325 °C the solids gain 1.3 N for each Hf. Any metal from the precursor by itself grows at this compound face's rates, though it would soon cover the face, so such growth may be false. As the precursor lands, a ligand already lets go of much of its hold on the metal, so its binding includes that, and its first barriers aren't those of the whole molecule. Whether a search finds such a form is partly chance, and can make similar precursors' binding differ by over 2 eV. The precursor's carbon has no sink in the model's main runs, so any that stays shuts the face, and limits the growth by assumption. A lack of deposition by the precursor alone, or a window's upper end, is therefore no sign that it's stable. In the other limit, if its carbon can also become graphite with no barrier, which may be too easy, the precursor alone first goes on depositing at 325 °C in rev-vdW-DF2. Only bare C atoms and chains become graphite, so any other fragments can jam the face, and delay that by over 100 K.", "rev-vdW-DF2": {"outcomes": {"50 to 75 °C": "no growth of HfN", "100 to 300 °C": "no growth of HfN, with solid C favoured", "325 to 525 °C": "unlimited growth, off the film's composition, with solid C favoured", "550 to 650 °C": "unlimited growth, off the film's composition, with solid HfC favoured"}, "°C": [100, 150, 200, 250, 300, 350, 400], "Hf in a cycle": [0, 0, 0, 0.01, 0.088, 0.56, 2.1], "N in a cycle": [0.012, 0, 0, 0.014, 0.12, 0.74, 2.8], "Hf from the precursor alone, with no sink for its carbon": [0, 0, 0, 0, 0.042, 0.46, 2.1], "Hf from the precursor alone, if its residues can form solids, and its carbon graphite, with no barrier": [0, 0, 0, 0, 0.043, 0.46, 2.1], "C left in broken ligands by its first dose": [4.4, 6.5, 6.5, 7.0, 11, 16, 16], "at_300_°C_where_the_cycles_give_no_growth": {"left_on_each_nm2": {"cyclo[C(CH2)CHCHCHCH]*": 2.6}, "most_limiting_step": "cyclo[C(CH2)CHCHCHCH]* → cyclo[C(CH2)CHCHCHCH](g), in the dose and purge of Hf(CH3O)(MeCp)2(CH3). Its barrier on the bare face is 3.27 eV. Made ten times faster both ways, it raises the growth a few cycles later from 0.088 to 0.22, the most of 28 tried that pile up no residue. Over the last 20 of 200 more cycles the mean growth is 0.22 with that haste, and 0.088 without."}}, "r²SCAN+rVV10": {"outcomes": {"50 to 75 °C": "no growth of HfN", "100 to 125 °C": "no growth of HfN, with solid HfO2 favoured", "150 to 300 °C": "no growth of HfN, with solid C favoured", "325 to 350 °C": "no growth of HfN", "375 to 450 °C": "unlimited growth, off the film's composition, with solid C favoured", "475 to 500 °C": "unlimited growth, off the film's composition, with solid C favoured; a dose converts or removes nearly all of the main solid within reach, so the amounts may depend on that assumed depth", "525 to 600 °C": "unlimited growth, off the film's composition, with solid HfC favoured; a dose converts or removes nearly all of the main solid within reach, so the amounts may depend on that assumed depth", "625 to 650 °C": "unlimited growth, off the film's composition, with solid HfC favoured"}, "°C": [100, 150, 200, 250, 300, 350, 400], "Hf in a cycle": [0, 0, 0, 0, 0.011, 0.078, 0.46], "N in a cycle": [0, 0.018, 0, 0, 0.015, 0.1, 0.61], "Hf from the precursor alone, with no sink for its carbon": [0, 0, 0, 0, 0, 0.069, 0.45], "Hf from the precursor alone, if its residues can form solids, and its carbon graphite, with no barrier": [0, 0, 0, 0, 0, 0.069, 0.46], "C left in broken ligands by its first dose": [6.4, 6.6, 6.6, 7.2, 13, 15, 16], "at_350_°C_where_the_cycles_give_no_growth": {"left_on_each_nm2": {"cyclo[C(CH2)CHCHCHCH]*": 2.6, "NH*": 0.073}, "most_limiting_step": "cyclo[C(CH2)CHCHCHCH]* → cyclo[C(CH2)CHCHCHCH](g), in the dose and purge of Hf(CH3O)(MeCp)2(CH3). Its barrier on the bare face is 3.90 eV. Made ten times faster both ways, it raises the growth a few cycles later from 0.078 to 0.21, the most of 33 tried that pile up no residue. Over the last 20 of 200 more cycles the mean growth is 0.21 with that haste, and 0.078 without."}}, "optB88-vdW": {"outcomes": {"50 to 100 °C": "no growth of HfN", "125 to 300 °C": "no growth of HfN, with solid C favoured", "325 to 475 °C": "unlimited growth, off the film's composition, with solid C favoured", "500 to 650 °C": "unlimited growth, off the film's composition, with solid HfC favoured"}, "°C": [100, 150, 200, 250, 300, 350, 400], "Hf in a cycle": [0, 0, 0, 0.011, 0.082, 0.74, 3.5], "N in a cycle": [0.0088, 0, 0, 0.015, 0.11, 0.98, 4.6], "Hf from the precursor alone, with no sink for its carbon": [0, 0, 0, 0, 0.08, 0.74, 3.5], "Hf from the precursor alone, if its residues can form solids, and its carbon graphite, with no barrier": [0, 0, 0, 0, 0.08, 0.74, 3.5], "C left in broken ligands by its first dose": [5.1, 6.5, 6.6, 7.8, 15, 16, 15], "at_300_°C_where_the_cycles_give_no_growth": {"left_on_each_nm2": {"cyclo[C(CH2)CHCHCHCH]*": 2.6, "NH*": 0.39, "NH2*": 0.22, "H*": 0.052}, "most_limiting_step": "cyclo[C(CH2)CHCHCHCH]* → cyclo[C(CH2)CHCHCHCH](g), in the dose and purge of Hf(CH3O)(MeCp)2(CH3). Its barrier on the bare face is 3.44 eV. Made ten times faster both ways, it raises the growth a few cycles later from 0.082 to 0.21, the most of 29 tried that pile up no residue. Over the last 20 of 200 more cycles the mean growth is 0.21 with that haste, and 0.082 without."}}, "RPBE": {"outcomes": {"50 to 125 °C": "no growth of HfN", "150 °C": "no growth of HfN; a dose converts or removes nearly all of the main solid within reach, so the amounts may depend on that assumed depth", "175 to 425 °C": "no growth of HfN", "450 to 650 °C": "no growth of HfN; a dose converts or removes nearly all of the main solid within reach, so the amounts may depend on that assumed depth"}, "°C": [100, 150, 200, 250, 300, 350, 400], "Hf in a cycle": [0, 0, 0, 0, 0, 0, 0], "N in a cycle": [0, 0.019, 0, 0, 0, 0, 0], "Hf from the precursor alone, with no sink for its carbon": [0, 0, 0, 0, 0, 0, 0], "Hf from the precursor alone, if its residues can form solids, and its carbon graphite, with no barrier": [0, 0, 0, 0, 0, 0, 0], "C left in broken ligands by its first dose": [0, 0, 0, 0, 0, 0, 0], "at_400_°C_where_the_cycles_give_no_growth": {"left_on_each_nm2": {}, "most_limiting_step": "Hf(CH3O)(MeCp)2(CH3)* → Hf(CH3O)(MeCp)(CH3)* + (MeCp)*, in the dose and purge of Hf(CH3O)(MeCp)2(CH3). Its barrier on the bare face is 0.24 eV. Made ten times faster both ways, it raises the growth a few cycles later from 3.1e-06 to 2.7e-05, the most of 35 tried that pile up no residue. Over the last 20 of 200 more cycles the mean growth is 2.7e-05 with that haste, and 3.1e-06 without."}}, "rev-vdW-DF2, if every adsorbate crowds every other": {"50 to 175 °C": "no growth of HfN", "200 to 225 °C": "no growth of HfN, with solid C favoured", "250 to 300 °C": "no growth of HfN, with solid HfO2 favoured", "325 to 350 °C": "self-limited growth, off the film's composition, with solid HfO2 favoured", "375 to 400 °C": "unlimited growth, off the film's composition, with solid C favoured", "425 °C": "unlimited growth, off the film's composition, with solid C favoured; a dose converts or removes nearly all of the main solid within reach, so the amounts may depend on that assumed depth", "450 to 525 °C": "unlimited growth, with solid C favoured", "550 °C": "unlimited growth, with solid HfC favoured", "575 to 650 °C": "unlimited growth, with solid HfC favoured; the precursor by itself deposits more if its residues can form HfO2"}}, "one_simulated_cycle": {"about": "Cycle 19 of rev-vdW-DF2's simulation at 325 °C, on each nm². Only the largest amounts are given.", "doses": [{"dose": "Hf(CH3O)(MeCp)2(CH3)", "gases_given_off_less_taken_up": {"H2(g)": 0.68, "cyclo[C(CH2)CHCHCHCH](g)": 0.43, "Hf(CH3O)(MeCp)2(CH3)(g)": -0.24, "CO(g)": 0.24, "C2H4(g)": 0.11, "CH3(g)": 0.017}, "left_after_its_purge": {"cyclo[C(CH2)CHCHCHCH]*": 2.4, "Hf(cyclo[C(CH2)CHCHCHCH])*": 0.15, "Hf(cyclo[C(CH2)CHCHCHCH])(MeCp)*": 0.061}, "change_in_solids": {"HfN(s)": 0.1, "Hf3N4(s)": -0.026}}, {"dose": "NH3", "gases_given_off_less_taken_up": {"H2(g)": 6.5, "NH3(g)": -4.9, "N2(g)": 1.6, "cyclo[C(CH2)CHCHCHCH](g)": 0.052}, "left_after_its_purge": {"cyclo[C(CH2)CHCHCHCH]*": 2.6, "NH*": 0.79, "NH2*": 0.57}, "change_in_solids": {"HfN(s)": -0.27}}, {"dose": "H2", "gases_given_off_less_taken_up": {"NH3(g)": 1.4, "H2(g)": -1.2}, "left_after_its_purge": {"cyclo[C(CH2)CHCHCHCH]*": 2.6}, "change_in_solids": {"HfN(s)": 0.17, "Hf3N4(s)": -0.057}}]}, "simulated_window_up_to_400_°C": {"rev-vdW-DF2": "none", "r²SCAN+rVV10": "none", "optB88-vdW": "none", "RPBE": "none", "agreement": "No functional has one.", "rev-vdW-DF2, if every adsorbate crowds every other": "none", "rev-vdW-DF2, if the steps whose tops weren't found have no barrier": "none"}}